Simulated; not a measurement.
{"formula": "ScFeRu2C", "space_group": "P4/mmm", "property": "optical response and colour of a metal", "method": {"name": "r²SCAN", "program": "dft", "known_error": "In our tests on 21 metals, its reflectance near 633 nm missed the measured one by 4 percentage points in the median, but by 19 to 28 in copper, TiN and AuAl₂, and in an earlier test by 38 in VN."}, "notes": ["The spectrum is that of independent particles, without local fields or spin–orbit coupling. The free electrons' damping isn't calculated, but taken as 0.1 eV. The transitions between bands are smeared by 0.1 eV, and their lifetimes, which would smooth peaks and dips, are left out.", "A reflectance is a flat surface's at normal incidence, and the colour is that of its mirror reflection in daylight. They and ε are means over polarisations. The film is free-standing and has that mean ε, and the sunlight is AM1.5G. The sphere is far smaller than the wavelength, and a value for a range is a mean over photon energy. The dip is the lowest clear local minimum from 390 to 750 nm, and its place is only rough.", "These are the figures of the magnetic order that is given, and can change much with that order. The plasma energy and colour can be far off if the moments are false.", "The lowest plasmon is taken as the first energy at which ε₁ rises through zero with an ε₂ under 2, or under 5 if that zero is sharp. The strongest peak of energy loss can lie far higher. Over 8 eV ε₁ often grazes zero, so the plasmon can be many eV wide, and another zero could have counted. Its energy hasn't been tested against measurement.", "The remaining notes are on the crystal's structure and ground state.", "r²SCAN puts the magnetic metals Cr, Fe and Co too low in energy beside many of their compounds, so one that has been made can seem unstable, most of all where that element is among its competing phases.", "r²SCAN can give a metal moments that are too large, or that the real one lacks, and can choose the wrong order."], "structure": {"cell": {"a": 4.113, "c": 3.82}, "sites": [["Sc", "1a", 0, 0, 0], ["Fe", "1c", 0.5, 0.5, 0], ["Ru", "2e", 0, 0.5, 0.5], ["C", "1d", 0.5, 0.5, 0.5]], "relaxed_in": "r²SCAN", "starting_structure": "a calculated one from the Alexandria database"}, "values": {"unscreened_plasma_energy_of_free_electrons_eV": 2.88, "least_unscreened_plasma_energy_over_polarisations_eV": 2.39, "polarisation_of_plasmon_and_onset": "along c", "lowest_plasmon_eV": 15.01, "interband_onset_eV": null, "reflectance_percent": {"450 nm": 48, "550 nm": 53, "633 nm": 51, "650 nm": 52}, "permittivity_at_633_nm": {"ε1": 11, "ε2": 22}, "dip_in_reflectance": {"wavelength_nm": 460, "reflectance_percent": 47}, "interband_ε2": {"0.5 eV": 39, "0.75 eV": 36, "1 eV": 26, "1.25 eV": 25, "1.5 eV": 22, "2 eV": 22, "3 eV": 23, "5 eV": 9.3}, "colour_CIELAB": {"L*": 77, "a*": -3, "b*": 4, "C*": 5}, "sunlight_absorbed_by_an_opaque_piece_percent": 47, "daylight_through_a_10_nm_film_percent": 18, "width_of_hyperbolic_range_eV": 0.0, "absorption_of_a_small_sphere_in_water_um2_per_um3": {"400 to 700 nm": 9.3, "700 to 1350 nm": 4.1}, "mean_interband_ε2_from_800_to_2500_nm": 30}, "ground_state": {"method": "r²SCAN", "program": "dft", "energy_above_hull_meV_per_atom": 38, "magnetic_order": "antiferromagnetic"}, "notes_on_the_results": {"notes": ["The free electrons' plasma energy is 2.88 eV (2.4 across c and 3.7 along c). The plasmon is given for light polarised along c, where the crystal conducts best. That polarisation's ε₁ first rises through zero at 0.92 eV, but with an ε₂ of 26 that is too damped to count as a plasmon. The lowest zero that is sharp, or has little loss, is the plasmon at 15.01 eV.", "Up to 8 eV, the mean ε₂ of the transitions between bands has local peaks of 45 at 0.6 eV and 23 at 3.3 eV. For light polarised along c, the ε₂ of the transitions between bands is already over 1 at 0.3 eV, the lowest energy that is looked at, so no onset is given. A clear window, in which it stays under 1 just above the plasmon, is looked for only where the plasmon lies under 5 eV.", "At 633 nm, depending on the polarisation, it reflects 50% across c and 54% along c, a contrast of 4 points.", "The absorption of a small sphere of it in water has no strong, clear peak between 0.5 and 5 eV, but rises to 57 μm² per μm³ by 5 eV. The sphere's plasmon needs ε₁ near −3.5 and a small ε₂.", "From 0.3 eV, the lowest energy that is looked at, to 0.91 eV, ε₁ is negative for one polarisation and positive for another, and that is the widest of several such stretches. But to count as hyperbolic it has to be larger in size than ε₂ in both, and no such range is 0.05 eV wide. Within that stretch it comes nearest at 0.39 eV, where ε is 26 + 35i across c and −38 + 54i along c."]}, "run_times": {"this_property": ["r²SCAN single point with independent-particle optics (10 atoms, 648 k-points, 324-point k-mesh for the optics, 147 bands, k·p interpolation between the k-points, spin-polarised): 3.3 min on 4 vCPUs (AMD EPYC)."]}}